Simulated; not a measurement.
{"formula": "Cs6HI2Cl3", "space_group": "C2/m", "property": "relaxed structure and formation energy", "method": {"name": "r²SCAN+rVV10", "program": "dft"}, "notes": ["A learned potential took the relaxation's first steps, and DFT finished it. No distortion of lower symmetry was looked for, except any that an order of spins or orbitals brings, so the crystal may be unstable against one.", "The values with spin–orbit coupling rest on a further run, with no atom moved. All the others leave it out.", "The hull is built from a list of measured and predicted phases of these elements, in the same method. Most of those were relaxed by a learned potential and then loosely by DFT, which in a few left the potential's cell as it was.", "A label such as Cs1 counts that element's sites, in the structure's order.", "The formation energy is relative to bcc Cs, H₂ molecules, solid I₂ and Cl₂ molecules.", "Our list of phases has no other structure of this formula, so none was compared.", "The gap in r²SCAN+rVV10 is typically 20 to 30% too narrow, by our tests."], "structure": {"cell": {"a": 21.947, "b": 5.045, "c": 10.125, "beta": 103.27}, "sites": [["Cs", "4i", 0.1591, 0, 0.6069], ["Cs", "4i", 0.1614, 0, 0.0637], ["Cs", "4i", 0.4923, 0, 0.236], ["H", "2a", 0, 0, 0], ["I", "4i", 0.3339, 0, 0.6625], ["Cl", "2c", 0, 0, 0.5], ["Cl", "4i", 0.3294, 0, 0.1579]], "relaxed_in": "r²SCAN+rVV10", "before_relaxation": {"source": "a calculated one from the Alexandria database", "space_group": "C2/m", "cell": {"a": 22.539, "b": 5.138, "c": 10.391, "beta": 103.43}, "sites": [["Cs", "4i", 0.1585, 0, 0.6008], ["Cs", "4i", 0.1621, 0, 0.0625], ["Cs", "4i", 0.495, 0, 0.2354], ["H", "2a", 0, 0, 0], ["I", "4i", 0.3332, 0, 0.6674], ["Cl", "2c", 0, 0, 0.5], ["Cl", "4i", 0.3342, 0, 0.1619]]}}, "values": {"formation_energy_eV_per_atom": -1.754, "energy_above_hull_meV_per_atom": 67, "cohesive_energy_eV_per_atom": 2.91, "band_gap_eV": 3.47, "gap_is_direct": false, "least_direct_gap_eV": 3.51, "density_g_per_cm3": 3.53, "volume_Å3_per_atom": 45.46, "magnetic_order": "none", "formation_energy_with_spin_orbit_eV_per_atom": -1.75, "band_gap_with_spin_orbit_eV": 3.46, "least_direct_gap_with_spin_orbit_eV": 3.51, "dimensions_of_bonding": 3, "is_polar": false, "nearest_neighbours_Å": {"Cs–Cl": 3.41, "Cs–H": 3.45, "Cs–I": 3.72}, "neighbours": {"Cs1": "3 Cl (1 at 3.41 and 2 at 3.44 Å) and 3 I (2 at 3.74 and 1 at 3.75 Å) [CsCl₃I₃ octahedron, angles 84 to 97°]", "Cs2": "3 Cl (2 at 3.41 and 1 at 3.59 Å), 1 H at 3.45 Å and 2 I at 3.73 Å [CsCl₃HI₂ octahedron, uneven bonds, angles 85 to 95°]", "Cs3": "3 Cl (1 at 3.48 and 2 at 3.65 Å), 2 H at 3.51 Å and 1 I at 3.72 Å [CsCl₃H₂I octahedron, uneven bonds, angles 86 to 93°]", "H": "6 Cs (2 at 3.45 and 4 at 3.51 Å)", "I": "6 Cs at 3.72 to 3.75 Å", "Cl1": "6 Cs (2 at 3.41 and 4 at 3.65 Å)", "Cl2": "6 Cs at 3.41 to 3.59 Å"}, "lowest_mixture_of_other_formulas": [{"formula": "CsCl", "space_group": "Pm-3m", "share_of_atoms": 0.5, "formation_energy_eV_per_atom": -2.341, "structure_is_from": "the Materials Project"}, {"formula": "CsI", "space_group": "Pm-3m", "share_of_atoms": 0.333, "formation_energy_eV_per_atom": -1.802, "structure_is_from": "the Materials Project"}, {"formula": "CsH", "space_group": "Pm-3m", "share_of_atoms": 0.167, "formation_energy_eV_per_atom": -0.3, "structure_is_from": "the Materials Project"}], "energy_above_that_mixture_meV_per_atom": 67}, "notes_on_the_results": {"notes": ["The CsH in the mixture lies 7 meV per atom below a measured form, which is in space group Fm-3m (COD 9008622).", "No moments survive from a start with parallel spins.", "The band gap is indirect, from the zone-boundary point k = (0.5, 0.5, −0.5) to the zone-boundary point k = (1, 0, 0). The least direct gap lies at the zone-boundary point k = (0.5, 0.5, 0). Here k is in the reciprocal axes of the conventional cell."], "on_the_method": {"known_error": "On compounds with a large volume per atom in our tests, it missed measured formation enthalpies by 0.06 eV per atom and volumes by 1.7% on average. Its competing phases and elements may have used any of our builds. Put on one zero, their energies agreed within 0.13 meV per atom in nine of ten, but about one magnetic run in fifty ended in another state."}}, "run_times": {"relaxation_and_ground_state": ["The learned potential PET-MAD, first guess at the structure, which DFT may not use (12 atoms): 22 s on 4 vCPUs (Intel Xeon).", "r²SCAN+rVV10 single point (12 atoms, 25 k-points, spin-polarised): 10 s on 16 vCPUs (Intel Xeon).", "r²SCAN+rVV10 single point (12 atoms, 15 k-points): 15 s on 4 vCPUs (Intel Xeon).", "r²SCAN+rVV10 relaxation, 2 runs (12 atoms): 6 s (25 k-points, 6 steps) and 18 s (80 k-points, 2 steps) on 16 vCPUs.", "r²SCAN+rVV10 single point with band energies, 2 runs (12 atoms, 25 k-points): 23 s (bands at 50 k-points) and 26 s (bands at 55 k-points) on 16 vCPUs (Intel Xeon).", "r²SCAN+rVV10 single point with band energies (12 atoms, 25 k-points, bands at 10 k-points): 23 s on 4 vCPUs (Intel Xeon).", "r²SCAN+rVV10+SOC single point with band energies (12 atoms, 15 k-points, bands at 9 k-points): 6 s on 16 vCPUs (AMD EPYC).", "Together these used 28 vCPU-minutes."]}}